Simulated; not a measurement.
{"material": "amorphous SiO₂/largely crystalline HfO₂ with an oxide layer of 75% B and 25% Zr", "family": "dipole layers between amorphous silica and largely crystalline hafnia", "design": {"dopant": "B", "codopant": "Zr", "share": 25}, "added_cations_1e14_per_cm2": {"B": 5.44, "Zr": 1.81}, "method": "Learned potentials made this structure. NEP89 quenched the two films, and PET-MAD relaxed them, and then, with every mass set to 25 u, melted the middle of the stack at 5000 K, held it at 3200 K for 4.5 ps, cooled it to 1400 K in 9 ps and then to 100 K, and relaxed it. r²SCAN at 500 eV (PAW, Γ point, dipole correction) then relaxed it for up to 12 steps, towards 0.12 eV/Å. Atoms tagged 0 stayed where the potentials put them, and those tagged 2 moved as one body. The undoped stacks' and crystalline oxides' values were calculated beforehand in the DFT code, with the same PAW files. A threshold shift is the vacuum step of a blank, which is the same stack with a layer of HfO₂, less this stack's.", "check_against_measurements": "This method missed its check: for six elements, differences between mean shifts were 0.32 V off, where 0.25 was allowed and predicting no change gives 0.44. That supports a large change's direction, and not its size. The other quantities are unchecked. No measured shift was compared for B. No measured shift was compared for Zr.", "limits": "There is no silicon channel, gate metal or fixed charge, and the layer was put at the interface by hand. The potentials have no explicit long-range electrostatics. PET-MAD's energies favour large dipoles more than r²SCAN's do, so it probably exaggerates differences between layers. The slab's free faces can set its gap. The melt's height is fixed by an assumed volume for each oxide, which the added thickness mostly repeats.", "note": "This is one small glass. Its step scatters from glass to glass by 0.6 to 1.2 V, depending on the layer, so only the mean of many is a prediction. A state's shares are as the DFT code divides it among the atoms, and another division would give other shares.", "zero_of_the_shifts": "The blank only adds HfO₂ to HfO₂, which should shift nothing, yet its vacuum step lies 0.26 ± 0.05 V from that of the stack with no layer, for an unknown cause. So the zero of these shifts is unsure by about that much, and those from the blank were mostly more negative than the measured ones. This layer's mean shift is negative from the blank and positive from the stack with no layer, so the calculation doesn't show which way it moves a threshold.", "threshold_shift_of_all_cells_V": {"mean": -0.006, "standard_error": 0.083, "cells": 126, "mean_from_the_stack_with_no_layer": 0.252}, "r2SCAN": {"vacuum_step_hafnia_less_silica_eV": -2.444, "slab_gap_eV": 3.445, "highest_filled_state_shares": {"O": 0.94, "Si": 0.01, "Hf": 0.03, "B": 0.0, "Zr": 0.02}, "lowest_empty_state_shares": {"O": 0.4, "Si": 0.0, "Hf": 0.6, "B": 0.0, "Zr": 0.0}, "threshold_shift_V": 1.56, "largest_force_left_eV_per_angstrom": 0.326, "dopants": {"B": {"effective_coordination_number": 3.08, "oxygen_bond_angstrom": 1.389, "share_of_its_oxygens_on_Si": 0.0, "share_of_its_oxygens_on_Hf": 0.83}, "Zr": {"effective_coordination_number": 3.65, "oxygen_bond_angstrom": 1.987, "share_of_its_oxygens_on_Si": 0.38, "share_of_its_oxygens_on_Hf": 0.5}}, "Si_O_Si_bridges": 45, "oxygens_on_one_Si": 6, "O_O_bonds": 0}, "structure_from_the_learned_potentials": {"cell_angstrom": [10.5, 10.5, 29.0], "elements": "O Si O O O O Si O O O Si O O Si O O Si Si Si O O Si O O O Si Si O Si O O O Si O O Si Si O O Si O Si O Si O O O O Si Si O O Si O O Si O O Si O O O O O O O Si O O O Si O O O Hf O O O O O Hf O O Hf O O Hf O O O Hf O O O Hf O O O Hf O Hf O O O O O O O O O O O Hf O O Hf Hf Hf O O Hf O O Hf Hf Hf Hf Hf Hf Hf O O O Hf Hf Hf O O O O O O Hf O O B B O O B B B O O O O O Zr O O O O O B Zr", "tags": "010010001011001101110100101100110100100110001000000100100001011101101111112212221112112212212112212111222112122222112122222121222111111121111212111111111111111111111", "positions_angstrom": [[7.891, 5.193, 6.487], [9.378, 1.83, 10.464], [6.822, 0.282, 8.217], [1.609, 0.13, 8.168], [1.77, 1.706, 10.461], [0.536, 1.276, 6.046], [8.693, 3.921, 7.151], [8.406, 7.182, 8.188], [2.84, 10.199, 11.678], [0.491, 7.145, 8.081], [9.002, 4.631, 10.252], [7.838, 1.798, 10.009], [2.058, 3.404, 5.537], [9.74, 7.282, 9.127], [9.787, 6.06, 10.237], [6.889, 8.801, 10.155], [4.563, 2.6, 8.426], [1.737, 9.673, 12.793], [3.486, 5.276, 11.816], [7.499, 4.683, 10.794], [5.439, 8.671, 7.92], [9.73, 9.362, 11.488], [3.94, 5.146, 5.399], [1.858, 6.798, 5.808], [3.034, 6.034, 10.47], [4.308, 0.776, 6.097], [6.643, 5.196, 12.054], [0.718, 8.844, 11.834], [6.03, 9.64, 9.071], [7.02, 7.79, 6.014], [4.761, 8.387, 11.701], [3.46, 2.034, 12.712], [7.302, 1.797, 8.483], [9.569, 8.665, 10.001], [4.41, 7.724, 5.653], [0.564, 7.515, 6.484], [6.013, 7.674, 10.94], [9.622, 7.086, 5.857], [4.414, 2.258, 5.348], [3.01, 2.456, 11.204], [9.712, 0.61, 11.465], [1.221, 1.483, 8.97], [6.127, 2.892, 8.524], [3.434, 6.524, 6.134], [5.063, 4.839, 11.818], [3.928, 3.719, 7.471], [5.436, 10.142, 5.74], [4.317, 1.161, 7.689], [8.194, 6.815, 6.608], [3.628, 3.622, 5.882], [8.135, 2.38, 7.199], [3.185, 5.605, 13.391], [0.884, 2.815, 6.466], [3.536, 6.479, 7.744], [10.121, 1.44, 9.089], [1.424, 10.497, 6.546], [8.848, 4.271, 8.712], [2.868, 0.084, 5.809], [5.616, 8.594, 6.304], [9.744, 3.346, 10.97], [0.703, 9.109, 6.227], [6.822, 6.818, 12.006], [2.503, 3.949, 11.722], [4.843, 10.327, 9.951], [10.112, 3.799, 6.378], [4.035, 2.642, 9.961], [3.762, 6.91, 9.297], [1.507, 2.741, 7.983], [5.336, 6.78, 9.738], [8.824, 9.346, 12.806], [3.82, 9.353, 10.765], [3.171, 8.398, 9.606], [6.805, 8.502, 19.578], [10.171, 5.996, 20.002], [10.132, 0.528, 22.122], [8.384, 9.912, 21.835], [10.27, 0.532, 19.877], [6.632, 9.59, 23.647], [8.383, 7.189, 21.643], [8.38, 1.939, 21.636], [9.374, 0.615, 13.854], [5.596, 6.515, 17.696], [1.504, 9.308, 19.07], [4.881, 8.443, 23.224], [10.129, 3.15, 19.757], [4.813, 0.852, 17.89], [1.381, 8.444, 23.228], [1.38, 4.666, 21.838], [3.104, 0.823, 19.939], [4.881, 9.913, 21.832], [8.381, 3.19, 23.222], [8.124, 0.538, 17.923], [8.382, 4.664, 21.836], [6.623, 3.239, 19.62], [8.359, 7.29, 19.602], [3.132, 1.897, 23.591], [3.136, 7.149, 23.6], [9.838, 2.602, 14.154], [6.631, 5.778, 22.126], [3.155, 3.381, 19.76], [1.255, 7.329, 19.505], [5.064, 7.131, 15.466], [4.879, 4.665, 21.836], [6.628, 7.15, 23.595], [6.63, 1.898, 23.589], [3.101, 6.529, 19.852], [2.005, 1.425, 17.571], [4.878, 7.19, 21.64], [0.885, 6.377, 17.777], [4.879, 1.939, 21.636], [10.128, 1.896, 23.594], [1.381, 9.914, 21.835], [3.131, 0.528, 22.12], [1.378, 7.192, 21.645], [1.936, 2.827, 15.576], [8.365, 2.024, 19.466], [8.383, 8.442, 23.226], [10.024, 4.674, 18.262], [3.13, 9.59, 23.648], [1.378, 1.941, 21.638], [4.88, 3.19, 23.221], [10.133, 9.589, 23.651], [10.129, 7.147, 23.604], [3.145, 7.474, 15.066], [10.131, 5.78, 22.129], [1.544, 2.283, 19.553], [1.38, 3.192, 23.224], [6.633, 0.527, 22.12], [3.13, 5.78, 22.128], [6.298, 10.01, 18.302], [10.199, 5.085, 16.243], [4.55, 3.532, 15.192], [4.96, 3.619, 17.625], [6.775, 4.667, 18.168], [4.983, 7.243, 19.54], [4.757, 2.261, 19.452], [6.63, 4.338, 23.649], [6.597, 5.935, 20.006], [2.58, 8.63, 13.669], [7.517, 1.612, 13.969], [6.654, 4.106, 16.142], [10.13, 4.337, 23.652], [3.034, 10.149, 17.955], [3.129, 4.338, 23.651], [10.287, 10.077, 17.665], [9.189, 0.085, 17.064], [5.329, 3.709, 16.279], [2.955, 8.848, 16.509], [1.727, 6.194, 15.552], [5.704, 7.45, 16.602], [0.034, 9.831, 19.047], [1.717, 2.609, 16.872], [6.339, 8.636, 16.834], [9.086, 0.157, 15.75], [8.374, 6.0, 18.086], [9.882, 8.588, 19.517], [4.44, 9.016, 18.897], [8.084, 3.292, 14.586], [0.906, 0.243, 13.634], [6.6, 0.757, 19.981], [7.292, 4.623, 13.377], [1.202, 3.514, 17.784], [8.448, 3.402, 17.908], [0.756, 5.904, 16.417], [2.984, 3.489, 14.042]]}, "structure_after_r2SCAN": {"cell_angstrom": [10.5, 10.5, 29.0], "elements": "O Si O O O O Si O O O Si O O Si O O Si Si Si O O Si O O O Si Si O Si O O O Si O O Si Si O O Si O Si O Si O O O O Si Si O O Si O O Si O O Si O O O O O O O Si O O O Si O O O Hf O O O O O Hf O O Hf O O Hf O O O Hf O O O Hf O O O Hf O Hf O O O O O O O O O O O Hf O O Hf Hf Hf O O Hf O O Hf Hf Hf Hf Hf Hf Hf O O O Hf Hf Hf O O O O O O Hf O O B B O O B B B O O O O O Zr O O O O O B Zr", "tags": "010010001011001101110100101100110100100110001000000100100001011101101111112212221112112212212112212111222112122222112122222121222111111121111212111111111111111111111", "positions_angstrom": [[7.891, 5.193, 6.487], [9.378, 1.807, 10.479], [6.822, 0.282, 8.217], [1.609, 0.13, 8.168], [1.793, 1.558, 10.466], [0.536, 1.276, 6.046], [8.693, 3.921, 7.151], [8.406, 7.182, 8.188], [2.893, 10.041, 11.838], [0.491, 7.145, 8.081], [9.015, 4.62, 10.245], [7.842, 1.782, 10.016], [2.058, 3.404, 5.537], [9.74, 7.282, 9.127], [9.768, 6.07, 10.251], [6.888, 8.76, 10.143], [4.563, 2.6, 8.426], [1.74, 9.4, 12.82], [3.469, 5.111, 11.69], [7.503, 4.633, 10.748], [5.439, 8.671, 7.92], [9.78, 9.313, 11.391], [3.94, 5.146, 5.399], [1.858, 6.798, 5.808], [3.02, 5.938, 10.393], [4.308, 0.776, 6.097], [6.596, 5.068, 11.992], [0.751, 8.733, 11.716], [6.03, 9.64, 9.071], [7.02, 7.79, 6.014], [4.814, 8.326, 11.724], [3.412, 1.982, 12.701], [7.302, 1.797, 8.483], [9.572, 8.704, 9.9], [4.41, 7.724, 5.653], [0.564, 7.515, 6.484], [6.039, 7.612, 10.931], [9.622, 7.086, 5.857], [4.414, 2.258, 5.348], [2.993, 2.371, 11.179], [9.728, 0.552, 11.456], [1.221, 1.483, 8.97], [6.127, 2.892, 8.524], [3.434, 6.524, 6.134], [5.038, 4.686, 11.684], [3.928, 3.719, 7.471], [5.436, 10.142, 5.74], [4.317, 1.161, 7.689], [8.194, 6.815, 6.608], [3.628, 3.622, 5.882], [8.135, 2.38, 7.199], [3.195, 5.453, 13.256], [0.884, 2.815, 6.466], [3.536, 6.479, 7.744], [10.123, 1.455, 9.101], [1.424, 10.497, 6.546], [8.848, 4.271, 8.712], [2.868, 0.084, 5.809], [5.616, 8.594, 6.304], [9.748, 3.329, 10.981], [0.703, 9.109, 6.227], [6.778, 6.692, 12.009], [2.409, 3.85, 11.612], [4.844, 10.297, 9.988], [10.112, 3.799, 6.378], [4.025, 2.599, 9.955], [3.772, 6.882, 9.291], [1.507, 2.741, 7.983], [5.342, 6.733, 9.732], [8.838, 9.169, 12.67], [3.859, 9.296, 10.821], [3.189, 8.358, 9.66], [6.801, 7.677, 19.456], [10.199, 5.157, 19.836], [10.139, -0.34, 21.972], [8.392, 9.044, 21.685], [10.283, -0.32, 19.74], [6.64, 8.722, 23.497], [8.39, 6.32, 21.493], [8.387, 1.07, 21.486], [9.362, 0.327, 13.814], [5.579, 5.741, 17.529], [1.5, 8.479, 18.95], [4.889, 7.574, 23.074], [10.116, 2.315, 19.617], [4.827, 0.048, 17.763], [1.388, 7.576, 23.078], [1.388, 3.797, 21.688], [3.1, -0.018, 19.799], [4.888, 9.045, 21.682], [8.388, 2.321, 23.072], [8.138, -0.272, 17.835], [8.39, 3.795, 21.685], [6.616, 2.407, 19.498], [8.358, 6.479, 19.458], [3.14, 1.029, 23.441], [3.144, 6.28, 23.45], [9.811, 2.312, 14.035], [6.639, 4.909, 21.976], [3.15, 2.536, 19.659], [1.276, 6.495, 19.338], [4.974, 6.518, 15.339], [4.887, 3.797, 21.686], [6.636, 6.281, 23.445], [6.638, 1.029, 23.439], [3.109, 5.697, 19.71], [2.029, 0.647, 17.42], [4.885, 6.321, 21.49], [0.977, 5.574, 17.59], [4.887, 1.07, 21.485], [10.135, 1.028, 23.444], [1.388, 9.046, 21.685], [3.138, -0.34, 21.97], [1.386, 6.323, 21.495], [1.982, 2.136, 15.478], [8.35, 1.212, 19.331], [8.39, 7.573, 23.076], [10.022, 3.863, 18.111], [3.138, 8.722, 23.498], [1.385, 1.073, 21.488], [4.887, 2.321, 23.071], [10.14, 8.72, 23.501], [10.136, 6.278, 23.454], [3.079, 6.848, 14.864], [10.138, 4.911, 21.979], [1.536, 1.46, 19.419], [1.387, 2.324, 23.074], [6.641, -0.342, 21.97], [3.138, 4.912, 21.978], [6.303, 9.199, 18.171], [10.234, 4.311, 16.1], [4.378, 3.315, 15.158], [4.945, 2.867, 17.52], [6.781, 3.867, 18.065], [4.977, 6.432, 19.376], [4.761, 1.437, 19.316], [6.638, 3.47, 23.499], [6.594, 5.103, 19.854], [2.448, 8.236, 13.679], [7.481, 1.286, 13.89], [6.59, 3.461, 16.024], [10.138, 3.469, 23.501], [3.018, 9.364, 17.837], [3.137, 3.47, 23.501], [10.285, 9.261, 17.514], [9.22, -0.618, 16.952], [5.234, 3.162, 16.183], [2.833, 8.021, 16.469], [1.866, 5.216, 15.375], [5.679, 6.717, 16.461], [0.04, 8.99, 18.893], [1.75, 1.851, 16.75], [6.415, 7.841, 16.717], [9.142, -0.292, 15.673], [8.384, 5.196, 17.944], [9.877, 7.75, 19.348], [4.446, 8.203, 18.739], [8.034, 2.993, 14.427], [0.884, -0.068, 13.678], [6.596, -0.076, 19.854], [7.19, 4.388, 13.299], [1.206, 2.722, 17.684], [8.431, 2.613, 17.779], [0.851, 5.049, 16.267], [2.775, 3.307, 14.073]]}, "run_times": ["melt and quench of 2 cells with the learned potential PET-MAD, 64 runs (165 atoms): 2,003 to 8,393 s each on 4 vCPUs (AMD EPYC, Intel Xeon).", "r²SCAN relaxation, 128 runs (165 atoms): 113 to 844 s each on 16 vCPUs (AMD EPYC, Intel Xeon).", "HSE06 single point, 4 runs (165 atoms): 447 to 680 s each on 16 vCPUs (AMD EPYC, Intel Xeon)."]}